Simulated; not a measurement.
{"formula": "Sm3Au3Bi4", "space_group": "I-43d", "property": "point defect", "of": {"defect": "interstitial H"}, "method": {"name": "HSE06 supercell at one k-point, with the atoms held where r²SCAN+rVV10 left them after a search in PBEsol, and corrected for its size", "program": "VASP 6.6.1, with our DFT code for the band gap and the permittivities, and pydefect 0.10.1 for the correction", "known_error": "Hydrogen's levels were 0.09 eV from measured ones on average in eight semiconductors."}, "notes": ["Charges from +1 to −1 were calculated, in a supercell of 60 atoms whose images lie 10.1 Å apart. There, at one mean-value k-point, away from Γ, VASP relaxed eleven defect structures with PBEsol, and then, with r²SCAN+rVV10, the best at each charge that the defect held. A relaxation stops, often at its first step in the second functional, once it is predicted to gain under 4 meV more in the first or 8 meV in the second, and that gain is counted. One that runs out of steps may have up to 50 meV left. The size correction (after Kumagai and Oba) uses a static permittivity of 36.", "Only its likeliest places were calculated, so a lower one may have been missed. Only the nearest neighbours are listed, so longer bonds may be left out.", "The remaining notes are on the crystal's structure and ground state.", "Sm is calculated as trivalent, with its 4f electrons held in the core, so their moment and levels are left out. Its PAW file is pslibrary's, regenerated with an added f projector that was set by agreement with VASP.", "Sm's empty 4f level may really lie below the conduction band, and narrow the gap.", "Without spin–orbit coupling, the gap in r²SCAN+rVV10 of a compound of Pb, Bi or Po can be far wider than the real one, as it is in PbTe and Bi₂Te₃."], "caution": "The crystal's structure or ground state is in some doubt; see the notes after the results.", "structure": {"cell": {"a": 10.136}, "sites": [["Sm", "12a", 0.375, 0, 0.25], ["Au", "12b", 0.875, 0, 0.25], ["Bi", "16c", 0.0896, 0.0896, 0.0896]], "relaxed_in": "r²SCAN+rVV10", "starting_structure": "a calculated one from the Materials Project"}, "values": {"host_band_gap_eV": 0.77}, "ground_state": {"method": "r²SCAN+rVV10", "program": "our DFT code", "energy_above_hull_meV_per_atom": 0, "magnetic_order_without_4f_moments": "none"}, "notes_on_the_results": {"notes": ["VASP then ran HSE06 on three of the defect's structures and on the perfect cell, with the atoms held. Those are the states that were stable in r²SCAN or might become so, and the hybrid hasn't tested any other charge. The valence-band top is the perfect cell's highest level, moved by r²SCAN's step from its k-point to the true top, and the gap of 0.8 eV is HSE06's by our DFT code. Spin–orbit coupling is left out, and may narrow that gap by up to about 1 eV. The 4f electrons of Sm are held in the core, so any band edge, level or trapping that they would bring is left out.", "A charge of −1 isn't counted, since its last carriers are probably the band's own, which only so small a cell holds near the defect.", "As the Fermi level rises through the gap, the defect's charge seems to go from +1 to −1. (+1/−1) isn't settled, and came out 0.68 eV above the valence-band top and 0.09 eV below the conduction-band bottom. It takes more than one electron at once, but there the charge 0 lies 0.00 eV higher, so near that a negative U isn't shown.", "Counting from the valence-band top, the study from r²SCAN+rVV10's energies, in the same gap, has (+1/0) at 0.68 eV.", "At a charge of +1, it has 1 Au at 1.71 Å and 2 Sm at 2.45 Å. At a charge of −1, it has 1 Au at 1.91 Å and 2 Sm at 2.25 to 2.31 Å.", "The remaining notes are on the crystal's structure and ground state.", "A further run in VASP shows that spin–orbit coupling may open, close or invert a gap in the ground state."]}, "run_times": {"this_property": ["Our DFT code, r²SCAN single point, 2 runs (20 atoms): 16 s (3×3×3 k-mesh) and 39 s (5×5×5 k-mesh) on 4 vCPUs (Intel Xeon).", "Our DFT code, r²SCAN single point with band energies, 2 runs (20 atoms, 4×4×4 k-mesh): 16 s (bands at 20 k-points) and 30 s (bands at 19 k-points) on 16 vCPUs (Intel Xeon).", "Our DFT code, r²SCAN single point with band energies (20 atoms, 32 k-points, bands at 4 k-points): 34 s on 4 vCPUs (Intel Xeon).", "Our DFT code, HSE06 single point with band energies (20 atoms, 3×3×3 k-mesh, bands at 1 k-point): 1.7 min on 16 vCPUs (AMD EPYC).", "Our DFT code, r²SCAN DFPT Γ-point phonons, permittivity and Born charges with their ground state (20 atoms, 5×5×5 k-mesh, 10×10×10 k-mesh for the field's response in a reduced basis): 19 min on 32 vCPUs (Intel Xeon).", "pydefect, finite-size charge corrections, 13 runs: 2 to 3 s each on 4 vCPUs (AMD EPYC), summing to 36 s.", "Its runs, timed or not, include those on the perfect crystal, and the semilocal search for the defect's structures."]}}